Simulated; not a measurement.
{"formula": "C15H13NO7S", "space_group": "P-1", "property": "refractive index and optical absorption", "method": {"name": "r²SCAN+rVV10 by independent particles, moved to HSE06's gap, without excitons, local fields, phonons or spin–orbit coupling", "program": "dft", "known_error": "In our tests on three crystals of molecules or rare-gas atoms the refractive index was 6 to 9% too high, partly because their relaxed cells are denser than the measured ones."}, "notes": ["Local fields, which are strong in a molecule or a molecular ion, would lower the index most along its bonds, and can halve the birefringence, though they hardly changed a carbonate's.", "The onsets rest on HSE06's gap, which is too narrow in such crystals, and leave out excitons, which lower a real edge and so take back much of that error, or reverse it. In our two tests, that gap lay 0.3 and 0.4 eV above the measured edge of absorption.", "Coordinates of k are in the reciprocal axes of the conventional cell.", "The remaining notes are on the crystal's structure and ground state.", "In a crystal of molecules, the gap in r²SCAN+rVV10 was typically 35 to 45% narrower than by G₀W₀ in our tests."], "caution": "The crystal's structure or ground state is in some doubt; see the notes after the results.", "structure": {"cell": {"a": 8.338, "b": 9.175, "c": 10.134, "alpha": 83.66, "beta": 83.68, "gamma": 69.27}, "sites": [["C", "2i", 0.0438, 0.1942, 0.0614], ["C", "2i", 0.0463, 0.6216, 0.7669], ["C", "2i", 0.0623, 0.7441, 0.8275], ["C", "2i", 0.0796, 0.4389, 0.1811], ["C", "2i", 0.17, 0.2557, 0.0119], ["C", "2i", 0.1909, 0.3777, 0.0714], ["C", "2i", 0.2082, 0.204, 0.6391], ["C", "2i", 0.2063, 0.9747, 0.5285], ["C", "2i", 0.2448, 0.8814, 0.4205], ["C", "2i", 0.2511, 0.1078, 0.524], ["C", "2i", 0.3303, 0.609, 0.3936], ["C", "2i", 0.3209, 0.9353, 0.3042], ["C", "2i", 0.3384, 0.1502, 0.4089], ["C", "2i", 0.331, 0.4401, 0.0205], ["C", "2i", 0.3729, 0.0647, 0.2992], ["H", "2i", 0.0274, 0.1011, 0.0138], ["H", "2i", 0.0902, 0.5372, 0.2252], ["H", "2i", 0.133, 0.5727, 0.6828], ["H", "2i", 0.1151, 0.1816, 0.7175], ["H", "2i", 0.2539, 0.2081, 0.926], ["H", "2i", 0.3231, 0.5173, 0.4696], ["H", "2i", 0.2994, 0.5602, 0.0458], ["H", "2i", 0.3014, 0.5851, 0.2979], ["H", "2i", 0.3568, 0.4354, 0.9129], ["H", "2i", 0.3759, 0.252, 0.4064], ["H", "2i", 0.4357, 0.0971, 0.2073], ["H", "2i", 0.4584, 0.6173, 0.3853], ["H", "2i", 0.4506, 0.3686, 0.0651], ["O", "2i", 0.1144, 0.9337, 0.6389], ["O", "2i", 0.2035, 0.7519, 0.4382], ["O", "2i", 0.2267, 0.8095, 0.1615], ["O", "2i", 0.2705, 0.3039, 0.6477], ["O", "2i", 0.246, 0.9198, 0.8491], ["O", "2i", 0.3669, 0.7019, 0.7021], ["O", "2i", 0.4481, 0.8776, 0.0946], ["N", "2i", 0.3352, 0.8668, 0.1783], ["S", "2i", 0.2203, 0.8196, 0.7609]], "relaxed_in": "r²SCAN+rVV10", "starting_structure": "a measured one from the Crystallography Open Database"}, "values": {"refractive_index_at_long_wavelengths": 1.79, "electronic_permittivity": 3.21, "refractive_index_at_589_nm": 1.86, "refractive_index_at_589_nm_by_polarisation": {"at 51° from a": 1.55, "at 28° from c": 1.98, "at 27° from b": 2.01}, "birefringence_at_long_wavelengths": 0.398, "birefringence_at_589_nm": 0.462, "abbe_number": 13, "onset_of_direct_absorption_at_1_per_μm_eV": 3.15, "onset_above_band_gap_eV": 0.05, "onset_of_direct_absorption_at_10_per_μm_eV": 3.17, "direct_absorption_at_589_nm_per_μm": 0, "efficiency_of_an_ideal_solar_cell_0.5_μm_thick_by_direct_absorption_percent": 3.0}, "ground_state": {"method": "r²SCAN+rVV10", "program": "dft", "energy_above_hull_meV_per_atom": 371, "magnetic_order": "none"}, "notes_on_the_results": {"notes": ["Every transition is moved up by 0.81 eV, which makes the least direct gap 3.15 eV, as in HSE06. The band gap in HSE06 is 3.10 eV, and without phonons nothing is absorbed between the two.", "The transition across r²SCAN+rVV10's least direct gap, at a point near k = (0.22, 0.56, −0.09), is weak: its Kane energy 2|p|²/m is 0.17 eV, as a mean over polarisations. The first transition at that point whose mean Kane energy is 1 eV or more lies 2.04 eV higher. But absorption is strong just above that gap, so the transition across the least direct gap doesn't describe the edge.", "Some polarisation reaches 1 per μm at 3.15 eV, and each has done so by 3.65 eV. But they don't all reach it at once until 4.59 eV.", "Up to 10 eV, the mean ε₂, smoothed by 0.1 eV, has 5 peaks, of which the lowest in energy and the most prominent are 0.85 at 3.5 eV, 1.4 at 4.1 eV, 3.6 at 5.7 eV and 2.4 at 6.7 eV.", "Sunlight (AM1.5G) offers 1.4 mA/cm² above the band gap of 3.10 eV, of which a film 500 nm thick on a mirror, with no reflection at its front, absorbs 1.2. With only the radiative loss of a perfect absorber with that gap, a film's efficiency would be 3.0%.", "The remaining notes are on the crystal's structure and ground state.", "The crystal's relaxation moved far from the starting structure.", "Its volume ends 9% smaller than in the measured structure from which it began. The calculation leaves out thermal and zero-point expansion."]}, "run_times": {"this_property": ["HSE06 single point with band energies (74 atoms, 12 k-points, bands at 7 k-points): 79 s on 32 vCPUs (Intel Xeon).", "r²SCAN+rVV10 single point with independent-particle optics (74 atoms, 24 k-points, 302 bands, k·p interpolation between the k-points): 48 s on 16 vCPUs (AMD EPYC).", "r²SCAN+rVV10 single point with independent-particle optics (74 atoms, 24 k-points, 1 k-point for the optics, 95 empty bands): 95 s on 16 vCPUs (Intel Xeon).", "Together these used 80 vCPU-minutes."]}}